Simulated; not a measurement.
{"formula": "Tl2Cr2TiSe6", "space_group": "C2/m", "property": "magnetic ground state among collinear orders", "method": {"name": "r²SCAN+rVV10", "program": "dft", "known_error": "On insulators without a U in our tests, it told rightly whether a magnet has a net moment or is an antiferromagnet in 124 of 135, missed measured ordered moments by 0.4 μB on average, and gave an order to 9 of 22 that really have none. Its competing phases and elements may have used any of our builds. Put on one zero, their energies agreed within 0.13 meV per atom in nine of ten, but about one magnetic run in fifty ended in another state."}, "notes": ["The moments are spins alone, and a site's is that within a sphere whose radius is about 0.4 of its atom's shortest bond.", "A label such as Se1 counts that element's sites, in the structure's order.", "The values with spin–orbit coupling rest on a further run, with no atom moved and the spins started along c. All the others leave it out.", "Without a U, the gap in r²SCAN+rVV10 of a compound with moments on an open d shell can be several times too narrow.", "With spin–orbit coupling a gap in r²SCAN+rVV10 is usually too narrow, so it needn't be nearer the real one than the gap without."], "caution": "Some of these results are doubtful; see the notes after them.", "structure": {"cell": {"a": 6.355, "b": 11.03, "c": 7.966, "beta": 105.31}, "sites": [["Tl", "4g", 0, 0.1641, 0], ["Cr", "4h", 0, 0.3316, 0.5], ["Ti", "2c", 0, 0, 0.5], ["Se", "4i", 0.2774, 0, 0.3152], ["Se", "8j", 0.2306, 0.1665, 0.6857]], "relaxed_in": "r²SCAN+rVV10", "starting_structure": "a calculated one from the Alexandria database"}, "values": {"magnetic_order": "ferromagnetic", "kind_of_order_is_decided_in_this_method": true, "net_moment_μB_per_formula_unit": 6.0, "magnetisation_T": 0.26, "site_moments_μB": {"Cr": 2.9, "Ti": 0.1, "Se1": -0.06, "Se2": -0.06}, "with_spin_orbit": {"sizes_of_spin_moments_μB": {"Cr": 2.9}, "net_spin_moment_μB_per_formula_unit": 6.0}, "without_it_on_the_same_k_points": {"sizes_of_spin_moments_μB": {"Cr": 2.9}, "net_spin_moment_μB_per_formula_unit": 6.0}, "list_of_orders": [{"order": "parallel spins", "energy_meV_per_magnetic_atom": 0}, {"order": "spins opposed in none of the Cr–Cr pairs at 3.65 Å, none at 3.71 Å and all at 7.96 Å", "energy_meV_per_magnetic_atom": 2.2}, {"order": "spins opposed in half of the Cr–Cr pairs at 3.65 Å, none at 3.71 Å and half at 7.96 Å", "energy_meV_per_magnetic_atom": 7.1}, {"order": "spins opposed in half of the Cr–Cr pairs at 3.65 Å, none at 3.71 Å and none at 7.96 Å", "energy_meV_per_magnetic_atom": 9.7}, {"order": "spins opposed in all of the Cr–Cr pairs at 3.65 Å, none at 3.71 Å and none at 7.96 Å", "energy_meV_per_magnetic_atom": 21}]}, "ground_state": {"method": "r²SCAN+rVV10", "program": "dft", "energy_above_hull_meV_per_atom": 11}, "notes_on_the_results": {"notes": ["By their coarse meshes of k-points, the list's energies can be several meV off.", "This is the lowest state found from 12 collinear starts. The list's distances and energies, per Cr, are from rougher runs with fewer k-points, on the structure relaxed from parallel spins. With the full k-points, and relaxed only where that promised a gain, the best other state lies 2.2 meV per Cr higher. The list leaves out further states, from +11.5 up."]}}